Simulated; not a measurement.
{"formula": "Ba3VO6", "space_group": "Cmc2_1", "property": "dielectric response", "method": {"name": "r²SCAN finite displacements for the vibrations and the Born charges, by forces and Berry phases, and PBEsol+U (U = 2.4 eV on V) perturbation theory for the electronic permittivity, at 0 K, in its magnetic order and averaged over that order's domains", "program": "dft", "known_error": "In our tests on magnetic insulators, nearly all with a U, PBEsol's electronic permittivity on its own structures was typically 17% above the measured one (17 crystals, whose mean errors ran from 5 to 40%), and in CrN, where it stood in as it does here, both permittivities were about 35% above those of one measured film."}, "notes": ["The remaining notes are on the crystal's structure and ground state.", "Where the moments lie on non-metals, the gap in r²SCAN can be far narrower than a hybrid functional's.", "r²SCAN can choose the wrong magnetic order, or give one to a crystal that really has none."], "caution": "Some of these results are doubtful; see the notes after them.", "values": {"static_permittivity": null, "electronic_permittivity": null, "ionic_permittivity": null, "refractive_index": null, "principal_refractive_indices": null, "birefringence": null, "reflectance_below_the_gap": null, "electronic_polarisability_Å3_per_formula_unit": null, "static_permittivity_tensor": null, "electronic_permittivity_tensor": null, "born_charges_e": null, "infrared_active_frequencies_cm-1": null, "permittivity_that_each_adds": null, "other_optical_frequencies_cm-1": null, "highest_polar_longitudinal_frequency_cm-1": null}, "structure": {"cell": {"a": 10.477, "b": 13.16, "c": 5.738}, "sites": [["Ba", "4a", 0, 0.107, 0], ["Ba", "8b", 0.1944, 0.3898, 0.0291], ["V", "4a", 0, 0.3044, 0.5707], ["O", "4a", 0, 0.295, 0.2711], ["O", "4a", 0, 0.4274, 0.6685], ["O", "8b", 0.1314, 0.2468, 0.6913], ["O", "8b", 0.1617, 0.0075, 0.267]], "relaxed_in": "r²SCAN", "starting_structure": "a calculated one from the Alexandria database"}, "ground_state": {"method": "r²SCAN", "program": "dft", "energy_above_hull_meV_per_atom": 99, "magnetic_order": "ferromagnetic", "kind_of_order_is_decided_in_this_method": false}, "notes_on_the_results": {"notes": ["Perturbation theory here doesn't take r²SCAN with spin, so the electronic permittivity is PBEsol+U's, on the same structure. HSE06 gave no electronic permittivity. The response to a field didn't converge with the k-points of our usual mesh, and no finer one was run. So PBEsol stood in for HSE06, with a U of 2.4 eV on V. In our tests PBEsol+U's value was 8 to 34% above HSE06's in seven magnets, and 81% in one with a narrow gap, so it doesn't compare well with another crystal's in HSE06.", "The numbers that follow are only as calculated, and are too unsure to count as results. In PBEsol+U the gap is only 0.10 eV, just under our limit of 0.1 eV, below which the response to a field may not be converged.", "Electronic permittivity ε∞, with the ions held: 4.05 along a, 3.61 along b and 12.56 along c, with a mean of 6.74. Well below the gap and above the vibrations, the mean gives a refractive index of 2.596, and the birefringence is 1.642.", "Born charges in e, as means over directions, with their range over an element's sites: Ba +2.57 to +2.73, V +3.25, O −2.03 to −1.76.", "Static permittivity, with the ions free and the cell held: 11.3 along a, 11.4 along b and 19.4 along c, with a mean of 14.0. Of the 7.31 that the ions add to the mean permittivity, 1.08 comes from the vibration at 114 cm⁻¹ (kinetic energy 40% Ba, 34% O and 26% V), 0.84 from that at 118 cm⁻¹ (61% O, 20% V and 19% Ba) and 0.75 from that at 56 cm⁻¹ (84% Ba and 11% O). The polar vibrations' mean frequency, weighted by what each adds and taken over inverse squares, is 113 cm⁻¹.", "Optical vibrations at Γ, without the longitudinal shift, run from 43 to 835 cm⁻¹, and number 57. The lowest optical vibration's kinetic energy is 92% Ba, and the highest one's 96% O. With the field that a long polar wave brings, the highest frequency in any direction is 836 cm⁻¹.", "For comparison, the crystal was relaxed again and calculated wholly in PBEsol, with a U of 2.4 eV on V. Its volume there is 3.1% smaller, and its space group is P2_1. Its gap on the k-mesh is then 0.50 eV. That gives a mean electronic permittivity of 4.45 and a static one of 12.1, with the lowest vibration at 48 cm⁻¹. That relaxation, and any run in PBEsol with phonons or Berry phases, count in this record's times, but not in its values.", "The remaining notes are on the crystal's structure and ground state.", "The magnetic order is undecided, since the lowest states are too close to rank with confidence.", "A distortion to a lower symmetry strains the crystal by up to 0.4% and shifts atoms by up to 0.10 Å, which is averaged out in the structure that is given."]}, "run_times": {"this_property": ["r²SCAN finite-difference Γ-point phonons with their ground state (20 atoms, 120 k-points, spin-polarised): 2.7 h on 16 vCPUs (Intel Xeon).", "r²SCAN single point with Berry-phase polarisation, 121 runs (20 atoms, 175 k-points, spin-polarised): 41 to 77 s each on 16 vCPUs (AMD EPYC), summing to 2.1 h.", "HSE06 single point (20 atoms, 24 k-points, spin-polarised): 82 s on 16 vCPUs (AMD EPYC).", "HSE06 DFPT permittivity and Born charges with their ground state (20 atoms, 24 k-points, spin-polarised): 61 min on 32 vCPUs (AMD EPYC).", "PBEsol+U single point, 4 runs (spin-polarised): from 17 s (40 atoms, 12 k-points) to 53 s (40 atoms, 64 k-points) on 16 vCPUs (AMD EPYC), summing to 2.3 min.", "PBEsol+U single point, 3 runs (spin-polarised): from 42 s (40 atoms, 64 k-points) to 2.1 min (40 atoms, 150 k-points) on 16 vCPUs (AMD EPYC), summing to 4.0 min.", "PBEsol+U single point with band energies, 2 runs (20 atoms, 240 k-points, spin-polarised): 74 s (bands at 38 k-points) and 2.4 min (bands at 192 k-points) on 16 vCPUs (AMD EPYC).", "PBEsol+U DFPT permittivity and Born charges with their ground state (20 atoms, 120 k-points, 325-point k-mesh for the density and further k-points of its own for the field's response, spin-polarised): 12 min on 32 vCPUs (AMD EPYC).", "PBEsol+U relaxation (40 atoms, 24 k-points, spin-polarised, 9 steps): 1.7 min on 16 vCPUs (AMD EPYC).", "PBEsol+U single point with band energies, 3 runs (20 atoms, 120 k-points, spin-polarised): from 29 s (bands at 15 k-points) to 55 s (bands at 119 k-points) on 16 vCPUs (AMD EPYC), summing to 2.1 min.", "PBEsol+U DFPT Γ-point phonons, permittivity and Born charges with their ground state (20 atoms, 120 k-points, further k-points of its own for the field's response, spin-polarised): 10 min on 16 vCPUs (AMD EPYC).", "Together these used 123 vCPU-hours."]}}